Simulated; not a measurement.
{"formula": "Ta2CoRhSn2", "space_group": "Pm", "property": "spin–orbit splittings at the band edges", "method": {"name": "r²SCAN with spin–orbit coupling", "program": "dft", "known_error": "In our tests on 11 semiconductors with no atom heavier than tellurium, r²SCAN's split-off energies were typically 5% under the measured ones (in Carrier and Wei, arXiv:cond-mat/0403409), while its gaps are usually too narrow, and its spin splittings have had only one test against measurement (Sakano et al., arXiv:1205.3005)."}, "notes": ["The bands, and so the gap, were made self-consistent with spin–orbit coupling, with no atom moved.", "Coordinates of k are in the reciprocal axes of the conventional cell.", "The remaining notes are on the crystal's structure and ground state.", "r²SCAN puts the magnetic metals Cr, Fe and Co too low in energy beside many of their compounds, so one that has been made can seem unstable, most of all where that element is among its competing phases.", "In an intermetallic compound, boride, carbide or silicide of a transition metal, the gap in r²SCAN can be too wide as well as too narrow."], "structure": {"cell": {"a": 7.407, "b": 4.268, "c": 14.169, "beta": 99.88}, "sites": [["Ta", "1a", 0, 0, 0], ["Ta", "1a", 0.2425, 0, 0.7491], ["Ta", "1a", 0.4902, 0, 0.4899], ["Ta", "1a", 0.7513, 0, 0.2491], ["Ta", "1b", 0.2383, 0.5, 0.2479], ["Ta", "1b", 0.4856, 0.5, 0.9959], ["Ta", "1b", 0.7419, 0.5, 0.7458], ["Ta", "1b", 0.9914, 0.5, 0.4894], ["Co", "1a", 0.0569, 0, 0.186], ["Co", "1a", 0.3029, 0, 0.9352], ["Co", "1a", 0.8063, 0, 0.4297], ["Co", "1b", 0.3028, 0.5, 0.4293], ["Rh", "1a", 0.5539, 0, 0.6821], ["Rh", "1b", 0.0544, 0.5, 0.683], ["Rh", "1b", 0.5564, 0.5, 0.1849], ["Rh", "1b", 0.8062, 0.5, 0.9353], ["Sn", "1a", 0.1195, 0, 0.3706], ["Sn", "1a", 0.3615, 0, 0.121], ["Sn", "1a", 0.6101, 0, 0.8736], ["Sn", "1a", 0.8652, 0, 0.6127], ["Sn", "1b", 0.1241, 0.5, 0.874], ["Sn", "1b", 0.3636, 0.5, 0.6129], ["Sn", "1b", 0.6185, 0.5, 0.3742], ["Sn", "1b", 0.8763, 0.5, 0.125]], "relaxed_in": "r²SCAN", "starting_structure": "a calculated one from the Open Quantum Materials Database"}, "values": {"r²SCAN_gap_without_the_coupling_eV": 1.03, "r²SCAN_gap_with_the_coupling_eV": 0.98, "valence_top_at": "Γ", "conduction_bottom_at": "zone-boundary point k = (0.5, 0.5, −0.5)", "valence_spin_splitting_meV": 0, "valence_spin_splitting_coefficient_α_eV_Å": 0.08, "conduction_spin_splitting_meV": 0, "conduction_spin_splitting_coefficient_α_eV_Å": 0.07}, "ground_state": {"method": "r²SCAN", "program": "dft", "energy_above_hull_meV_per_atom": 14, "magnetic_order": "none"}, "notes_on_the_results": {"notes": ["Without the coupling, neither edge is a threefold level that lies clear of the other bands, so no split-off energy is given.", "Spins at the valence edge: the band's two branches lie within 1 meV of each other. Near Γ they part by 2αk, with a linear coefficient α of 0.08 eV Å along [0 1 0], 0.06 roughly along [1 0 0], and next to nothing at right angles to both. The spins mix Rashba's pattern with Dresselhaus's. Their component along any one axis makes up at most 67% of their squared length, with each direction of k weighted by its splitting squared. Rashba's pattern makes up 22% of the spins' squared length, with the same weights.", "Spins at the conduction edge: the band's two branches lie within 1 meV of each other. Near the zone-boundary point k = (0.5, 0.5, −0.5) they part by 2αk, with a linear coefficient α of 0.07 eV Å roughly along [1 0 −1], 0.05 along [0 1 0], and next to nothing at right angles to both. The spins turn the opposite way to k as k goes round the point, in Dresselhaus's pattern. Their component along any one axis makes up at most 62% of their squared length, with each direction of k weighted by its splitting squared. Rashba's pattern makes up 2% of the spins' squared length, with the same weights."]}, "run_times": {"this_property": ["r²SCAN+SOC single point with band energies (24 atoms, 24 k-points, with a search for the band edges over many further k-points): 3.6 min on 16 vCPUs (AMD EPYC)."]}}